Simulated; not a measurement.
{"formula": "Y3Ga5O12", "space_group": "Ia-3d", "property": "point defect", "of": {"defect": "Y vacancy"}, "method": {"name": "HSE06 supercell at one k-point, with the atoms held where r²SCAN left them after a search in PBEsol, and corrected for its size", "program": "VASP 6.6.1, with our DFT code for the band gap and the permittivities, and pydefect 0.10.1 for the correction", "known_error": "This sort of defect wasn't checked systematically, but donors' levels deeper than 0.1 eV were 0.3 eV from measured ones on average, and anion vacancies' 0.5 eV; it binds localised holes less deeply than our study in r²SCAN, by up to 2 eV in the widest gaps."}, "notes": ["The remaining notes are on the crystal's structure and ground state.", "The gap in r²SCAN is typically 20 to 30% too narrow, by our tests."], "caution": "Some of these results are doubtful; see the notes after them.", "structure": {"cell": {"a": 12.282}, "sites": [["Y", "24c", 0.125, 0, 0.25], ["Ga", "16a", 0, 0, 0], ["Ga", "24d", 0.375, 0, 0.25], ["O", "96h", 0.0276, 0.0552, 0.6499]], "relaxed_in": "r²SCAN", "starting_structure": "a measured one from the Crystallography Open Database"}, "values": {"host_band_gap_eV": 5.35, "stable_charges": null, "transition_levels": [{"charges": "0/-1", "above_valence_band_eV": null, "below_conduction_band_eV": null}, {"charges": "-1/-2", "above_valence_band_eV": null, "below_conduction_band_eV": null}, {"charges": "-2/-3", "above_valence_band_eV": 1.84, "below_conduction_band_eV": 3.51}]}, "ground_state": {"method": "r²SCAN", "program": "our DFT code", "energy_above_hull_meV_per_atom": 0, "magnetic_order": "none"}, "notes_on_the_results": {"notes": ["Charges from +3 to −3 were calculated, in a supercell of 80 atoms whose images lie 10.6 Å apart. There, at one mean-value k-point, away from Γ, VASP relaxed 56 defect structures with PBEsol, and then, with r²SCAN, the best at each charge that the defect held. A relaxation stops, often at its first step in the second functional, once it is predicted to gain under 4 meV more in the first or 8 meV in the second, and that gain is counted. One that runs out of steps may have up to 50 meV left. The size correction (after Kumagai and Oba) uses a static permittivity of 12.5.", "VASP then ran HSE06 on three of the defect's structures and on the perfect cell, with the atoms held. Those are the states that were stable in r²SCAN or might become so, and the hybrid hasn't tested any other charge. The valence-band top is the perfect cell's highest level, moved by r²SCAN's step from its k-point to the true top, and the gap of 5.3 eV is HSE06's by our DFT code.", "As the Fermi level rises through the gap, the defect's charge seems to go from 0 to −1, then −2, then −3. (0/−1) isn't settled: at a charge of 0, a further hole may well be held like the one before it, but this method can't show by how much. (−1/−2) isn't settled: at a charge of −1, a further hole may well be held like the one before it, but this method can't show by how much. (−2/−3) lies 1.84 eV above the valence-band top and 3.51 eV below the conduction-band bottom. It isn't known whether the defect can turn positive.", "Counting from the valence-band top, the study from r²SCAN's energies, in the same gap, has (0/−1) not settled; (−1/−2) not settled; (−2/−3) at 2.39 eV. That study's energy at a charge of −2 isn't plain r²SCAN's, whose self-interaction tends to spread a carrier. The trapped hole's energy is taken from its orbital, as calculated in the same structure without that carrier. Not all of that study's levels are settled.", "At a charge of −3, its 8 nearest O (at first 2.34 to 2.44 Å away) move about 0.2 Å outwards. At a charge of −2, with one unpaired electron and 78% of the atoms' spin on one O, its 8 nearest O (at first 2.34 to 2.44 Å away) move about 0.2 Å outwards.", "With self-interaction taken out, the study in r²SCAN traps a hole 2.39 eV from the valence-band top, at a charge of −2. Methods can differ by half an eV or more on such a carrier, even on one structure.", "At a charge of +1 at least one starting structure didn't settle, or rearranged the whole cell, and is left out. At a charge of −1 or above, the vacancy's holes can bond the anions around it in many ways. So further starting structures brought those anions together, or moved one towards the empty site. The most promising new structures, if any, were also relaxed in r²SCAN, and count where it finds them clearly lower. A still lower one isn't ruled out.", "The study in r²SCAN has these doubts, which the hybrid hasn't tested. With the Fermi level at the valence-band top, Ga on Y's site and a distant vacancy of Ga together cost 7.8 eV less, so there this vacancy may turn into such a pair.", "HSE06 often makes so wide a gap too narrow, by a few tenths of an eV or, in the widest, by over 2 eV, so levels may lie further from one edge or both than is given, and one just inside the true gap may be missed."]}, "run_times": {"this_property": ["Our DFT code, r²SCAN single point (80 atoms, 3×3×3 k-mesh): 10 s on 16 vCPUs (AMD EPYC).", "Our DFT code, HSE06 single point (80 atoms, 2×2×2 k-mesh): 2.6 min on 32 vCPUs (AMD EPYC).", "Our DFT code, r²SCAN single point with band energies (80 atoms, 3×3×3 k-mesh, bands at 4 k-points): 16 s on 16 vCPUs (AMD EPYC).", "Our DFT code, r²SCAN DFPT Γ-point phonons, permittivity and Born charges with their ground state (80 atoms, 3×3×3 k-mesh, further k-points of its own for the field's response): 7.0 min on 16 vCPUs (AMD EPYC).", "pydefect, finite-size charge corrections, 69 runs: 2 to 3 s each on 4 vCPUs, summing to 2.8 min.", "Its runs, timed or not, include those on the perfect crystal, and the semilocal search for the defect's structures."]}}